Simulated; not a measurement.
{"formula": "Ir2GeAs", "space_group": "Pmc2_1", "property": "Mössbauer parameters", "of": {"nucleus": "193Ir"}, "method": {"name": "r²SCAN", "program": "dft", "known_error": "These runs use's own PAW data, which differ from the ground state's."}, "notes": ["Spin–orbit coupling is left out, which can move the gradients at and beside Ir. In our tests it moved some heavy elements' by next to nothing, and Bi's in Bi₂Se₃ by over half.", "Where the asymmetry is near 1, the signs and Vzz's axis say little."], "values": {"sites": {"Ir1": {"isomer_shift_mm_per_s": -1.05, "quadrupole_splitting_mm_per_s": 3.07, "Vzz_1e21_V_per_m2": 17.3, "asymmetry": 0.98}, "Ir2": {"isomer_shift_mm_per_s": -0.94, "quadrupole_splitting_mm_per_s": 1.48, "Vzz_1e21_V_per_m2": 8.34, "asymmetry": 0.98}}, "mean_isomer_shift_mm_per_s": -0.99}, "structure": {"cell": {"a": 3.683, "b": 6.147, "c": 5.565}, "sites": [["Ir", "2a", 0, 0.0432, 0], ["Ir", "2b", 0.5, 0.4492, 0.02], ["Ge", "2a", 0, 0.3412, 0.708], ["As", "2b", 0.5, 0.1692, 0.3294]], "relaxed_in": "r²SCAN", "starting_structure": "a calculated one from the Open Quantum Materials Database"}, "ground_state": {"method": "r²SCAN", "program": "dft", "energy_above_hull_meV_per_atom": 45, "magnetic_order": "none"}, "notes_on_the_results": {"notes": ["The parameters are for atoms at rest. Velocities are for the γ ray of 73 keV. The splitting has the sign of eQVzz, for the ground level's tabulated quadrupole moment Q of +751 mb (Stone, IAEA, INDC(NDS)-0833, 2021). A site's number counts its element's sites in the structure's order.", "At Ir1 the asymmetry is so near 1 that the quadrupole splitting and Vzz have no sign.", "At Ir2 the asymmetry is so near 1 that the quadrupole splitting and Vzz have no sign.", "By Löwdin's projections in the DFT code, Ir1's d orbitals hold 8.10 electrons, and dxy + dx²−y² − (dxz + dyz)/2 − dz² is −0.04, with z along the axis of Vzz; Ir2's d orbitals hold 8.11 electrons, and dxy + dx²−y² − (dxz + dyz)/2 − dz² is −0.11, with z along the axis of Vzz. These counts move charge from anions to cations, so they compare only between sites with like neighbours, and to about 0.03 electron. A positive imbalance makes Vzz more positive, but uneven p orbitals, which aren't counted, often outweigh it.", "The isomer shift is against Ir metal, from the density at the nucleus by a straight line that is fitted to the measured shifts of 7 sites. So few sites make the known error itself unsure, and five of them are complex ions, which we calculated in salts of our own choice."]}, "run_times": {"this_property": ["r²SCAN single point with electric field gradients (8 atoms, 3,080 k-points): 2.5 min on 4 vCPUs (Intel Xeon).", "r²SCAN single point with electric field gradients on a coarser k-mesh as a check (8 atoms, 1,512 k-points): 1.9 min on 4 vCPUs (Intel Xeon).", "r²SCAN single point (8 atoms, 672 k-points): 47 s on 4 vCPUs (AMD EPYC).", "Together these used 21 vCPU-minutes."]}}